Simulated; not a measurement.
{"formula": "Ni3Pd2Pt6", "space_group": "P-1", "property": "orbital make-up of the electronic states", "method": {"name": "r²SCAN, with Löwdin's projections of the states", "program": "our DFT code", "known_error": "In our tests on 61 crystals, our DFT code and VASP agreed within 0.05 eV on a centre and 1 point on a share nine times in ten, but another choice of orbitals often changes a share by 10 to 60% of itself, and typically moves a centre by 0.1 eV, or by 0.3 for an early metal's d and 0.7 for a metal's p."}, "notes": ["Our DFT code projects the states on free atoms' orbitals, made orthogonal by Löwdin's method, and our own script averages over energy, so counts and shares are approximate.", "A shell's centre is the mean energy of the middle 80% of its filled states, over all its element's atoms, and its marks are the means around their 10% and 90% points. Its count includes its share of the bonds, so a formally empty shell has one too.", "Energies are from the Fermi level, and states are counted down to −12 eV. A shell may have gaps between its marks, so its centre is a mean and needn't be a level. Weight in a distant band can pull a mark far out, and the centre too.", "Densities of states are of both spins, and are converged to about 5%, except beside narrow peaks and in dips. Those at the Fermi level are averaged over about 0.1 eV, so beside a steep edge they take in its tail.", "The rest of the states lies in shells that aren't named, such as most elements' outer s, or in no orbital, as between the atoms. Most metals' empty p shells aren't projected on, so their neighbours' counts and shares take in part of that weight.", "These states are calculated without spin–orbit coupling, which would split Pt 5d.", "The remaining notes are on the crystal's structure and ground state.", "r²SCAN can give a metal moments that are too large, or that the real one lacks, and can choose the wrong order."], "values": {"filled_shells": {"Ni 3d": {"electrons_per_atom": 8.7, "centre_eV": -2.26, "lower_mark_eV": -4.3, "upper_mark_eV": -0.7}, "Pd 4d": {"electrons_per_atom": 9.3, "centre_eV": -3.05, "lower_mark_eV": -5.5, "upper_mark_eV": -0.8}, "Pt 5d": {"electrons_per_atom": 9.0, "centre_eV": -3.46, "lower_mark_eV": -6.0, "upper_mark_eV": -0.8}}, "states_at_the_fermi_level_per_eV_per_atom": 0.88, "mean_states_per_eV_per_atom_in_ranges_from_the_fermi_level": {"−1.5 to 0 eV": 1.43, "−0.3 to 0 eV": 1.03, "0 to 0.3 eV": 0.87, "0 to 1.5 eV": 0.59}, "shares_at_the_fermi_level_percent": {"Pt 5d": 50, "Ni 3d": 28, "Pd 4d": 15, "the rest": 8}, "states_at_the_fermi_level_per_eV_per_atom_of_its_element": {"Ni 3d": 0.89, "Pd 4d": 0.71, "Pt 5d": 0.8}}, "structure": {"cell": {"a": 4.69, "b": 6.063, "c": 6.113, "alpha": 107.61, "beta": 104.94, "gamma": 96.72}, "sites": [["Ni", "1a", 0, 0, 0], ["Ni", "2i", 0.3614, 0.2757, 0.4536], ["Pd", "2i", 0.4653, 0.0838, 0.8142], ["Pt", "2i", 0.0904, 0.8209, 0.3675], ["Pt", "2i", 0.1817, 0.6398, 0.7253], ["Pt", "2i", 0.2734, 0.4503, 0.0952]], "relaxed_in": "r²SCAN", "starting_structure": "a calculated one from the Alexandria database"}, "ground_state": {"method": "r²SCAN", "program": "our DFT code", "energy_above_hull_meV_per_atom": 64, "magnetic_order": "ferromagnetic"}, "notes_on_the_results": {"notes": ["Within 1.5 eV of the Fermi level the density of states, per eV and atom and averaged over about 0.1 eV, is highest (1.75) at the lower end of that range. Within 1.5 eV of the Fermi level it is lowest (0.27) at the upper end of that range."]}, "run_times": {"this_property": ["Our DFT code, r²SCAN single point with density of states (11 atoms, 392 k-points, 2,160-point k-mesh for the density of states, spin-polarised): 3.8 min on 16 vCPUs (AMD EPYC)."]}}